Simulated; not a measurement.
{"defect": "a vacancy of O", "place": "6.5 Å from the electrode's outer plane at interface 2, in the monoclinic ZrO₂", "stack": "monoclinic ZrO₂(010) between TiN(001) electrodes", "series": ["A vacancy of O (3-fold in the interior), in a stack of monoclinic ZrO₂(010) between TiN(001) electrodes, by its depth"], "model": "The clean cell has 288 atoms and an area of 108 Å², with sides of 10.7 and 10.8 Å. It repeats the electrode and the oxide with no vacuum, so it's a shorted capacitor with two interfaces, whose outer planes of metal are 21.6 Å apart. The electrode is 5 atomic planes of rock-salt TiN(001). It's strained by +3.3% and −2.3% in the plane, to fit the oxide, which has r²SCAN's lattice. The oxide has its exact formula, with no further oxygen for the electrode. From interface 1 to 2, its planes of 8 cations have 12, 12, 16, 16, 16, 16, 13 and 11 O atoms before, between and after them. The electrode has drawn O outwards, so that the oxide's outer layers are rebuilt and have O vacancies of their own. The learned potential PET-MAD annealed its faces from 2200 K, with springs that kept the electrode whole and the layers from mixing. r²SCAN took the lowest of 3 such stacks, tried 14 local disturbances on it (none of the last round lowered it by over 0.06 eV), and relaxed its atoms and period. It is one model, and a real interface has many structures. This stack's scavenging energies on an inner site of N are for the electrode's middle plane. ", "method": "Plane-wave PAW DFT, with waves that fade out about a cutoff of 510 eV and end at 561, a shifted 2×2×1 k-mesh and 0.2 eV of Gaussian smearing, extrapolated to none. The meta-GGA r²SCAN and the screened hybrid HSE06 each relaxed all the atoms, and the meta-GGA LAK is a single point on r²SCAN's structures. Each functional's last run had a search for lower electronic states, and a free spin unless a note says otherwise. A hybrid gives the oxide the widest gap of these, and is the least suited to the metal. The learned potential PET-MAD relaxed 9 starts at this site. r²SCAN relaxed 2 of the resulting forms and the unrelaxed site, and then the lowest with its ions moved as for a higher and a lower charge. HSE06 began from r²SCAN's lowest, from any near rival of another charge, from the unrelaxed site, and with those moves if a level lay near the Fermi level. Before r²SCAN's lowest form was chosen, another learned potential relaxed 64 distortions of the best so far, which gave no new form to try. The lattice is the clean stack's. Every formation energy includes r²SCAN's step to a 4×4×1 mesh, which is −0.00 eV. The oxide's band edges are its bulk's in the same functional, lined up by the potential at its inner atoms. The cell is neutral, so any charge on the defect comes from the electrodes, whose Fermi level sets it. Every value is for this cell's 9.2 × 10¹³ defects per cm², with no correction to a lone defect. Inside the oxide that density favours smaller charges, lowers a positive defect's levels and raises a negative one's. No value has vibrations or temperature.", "known_errors": "Against 10 measured barriers for electrons, in stacks with stoichiometric interfaces, HSE06 was 1.34 eV off on average (42% of their size), mostly too low. That failed our check, as it did no better between like cases than predicting no change. Against 8 measured barriers for electrons, in stacks with oxidised interfaces, HSE06 was 0.80 eV off on average (25% of their size), mostly too low. That failed our check, as it did no better between like cases than predicting no change. A defect's shift of the barrier had the measured sign in 9 of 9 cases in HSE06, as a median over sites, though 7 of those medians were under 0.1 eV. No formation energy or size of a shift was checked. Where this model's barriers differ from a real gate's, a defect inside the oxide can take another charge there, and its energy differs by about its charge times that. In r²SCAN, doubling the cell's area (at one k-point) lowered the formation energies of charged defects inside the oxide by 0.07 to 0.21 eV in HfO₂ (four cases, averaging 3.5% of their mean size) and by 0.4 to 0.5 eV in SiO₂ (three, 23%). It moved two in amorphous Al₂O₃ by −0.1 and +0.7 eV, the second of which had rebuilt the small cell's glass, and two at an interface by up to 0.06 eV. A harder search, from other random starts, agreed within 0.02 eV in 22 of 23 sampled cases, and lowered one O vacancy in a glass by 1.4 eV (23%). Both used only PET-MAD. Further starts from another learned potential lowered 5 of 50 cases by over 0.1 eV, by a median of 0.4 eV (19%) and up to 4.8, and the method says whether this case had those. No search annealed, so a lower form can still be missed, above all in a glass.", "conventions": "A formation energy exchanges atoms with O₂ molecules. Edges and peaks count from the Fermi level, and the near atoms' places from the defect, with z rising through the oxide from interface 1 to 2. The barrier runs from the Fermi level to the oxide's conduction edge, and HSE06's is for its own relaxed stack. The bands' shift fades towards a far electrode because the two are shorted. A peak is one in the density of Kohn–Sham states on the oxide's atoms near the defect, between −5 and +2.8 eV, and isn't a charge transition level. An orbital of both spins that lay wholly on those atoms would count as two states. The defect's charge state counts from the clean site, and is inferred from the count of electrons, the spin and the electrode's gain of Bader electrons, where those agree. Other charge states are given if they were found within 0.7 eV in r²SCAN, or 0.35 in HSE06. The electrode's gain is a tenth to four fifths of the charge, since the oxide's polarisation offsets part of it, and its outer layer can take part. The energy of moving this site's O atom elsewhere is the vacancy's formation energy plus that of the O in its new place, in a separate cell with r²SCAN's structure, so the two don't interact. A negative scavenging energy means that the electrode's interior would take it. An O that is added at the interface often takes another's site and pushes that one along it or into the oxide, so its energy depends on this model's structure.", "the_site_in_the_clean_stack_in_r²SCAN": [{"atom": "O247", "bonds_angstrom": ["Zr 2.06", "Zr 2.07", "Zr 2.17"], "bader_charge": -1.33}], "formation_energy_eV": {"HSE06": 6.18, "LAK": 6.19, "r²SCAN": 6.34}, "inferred_charge_state": {"HSE06": "0", "LAK": "0", "r²SCAN": "0"}, "scavenging_energies_eV": {"on an inner site of the electrode's N in its middle plane, which is pushed towards the interface or into it": {"HSE06": 7.77, "LAK": 7.83, "r²SCAN": 7.83}, "in a vacancy of N that the electrode already has": {"HSE06": 2.2, "LAK": 1.72, "r²SCAN": 1.77}}, "moving_its_O_to_the_nearer_interface_eV": {"HSE06": 0.85, "LAK": 0.43, "r²SCAN": 0.71}, "agreement_of_the_functionals": {"formation_energy": "the same sign in all, with a spread of 0.16 eV, or 3% of its mean size"}, "relaxed_structure": {"HSE06": {"bonds_angstrom": {"Zr255": {"O271": 1.98, "O265": 2.1, "O239": 2.15, "O243": 2.16, "O259": 2.16}, "Zr231": {"O223": 2.05, "O235": 2.09, "O237": 2.13, "O242": 2.18, "O219": 2.18, "O216": 2.28}, "Zr251": {"O237": 2.04, "O259": 2.1, "O236": 2.13, "O241": 2.15, "O263": 2.17, "O267": 2.19}}, "distances_across_the_vacancy_angstrom": {"Zr255–Zr251": {"now": 3.34, "clean": 3.36}, "Zr231–Zr251": {"now": 3.39, "clean": 3.39}, "Zr255–Zr231": {"now": 3.99, "clean": 3.99}}, "largest_move_of_a_host_atom_angstrom": {"within 5 Å": 0.09, "beyond": 0.06}, "near_atoms_angstrom": {"Zr231": [1.0, -1.01, -1.48], "Zr255": [-0.26, 1.77, 1.09], "Zr251": [-1.61, -1.26, 0.66], "O237": [-0.4, -2.35, -0.58], "O259": [-1.25, 0.16, 2.16], "O235": [2.56, 0.13, -0.68], "O236": [-2.58, 0.11, -0.64], "O223": [0.99, 0.74, -2.55], "O271": [1.09, 1.38, 2.48], "O267": [-0.24, -2.24, 2.06], "O243": [1.26, 2.86, 0.01], "O239": [-1.35, 2.82, -0.45], "Zr279": [0.64, -0.63, 3.04], "O242": [2.25, -2.42], "O264": [2.19, -1.62, 2.14], "Zr228": [-2.5, 1.77, -1.9], "O219": [-0.22, -1.9, -3.07], "O241": [-3.11, -2.4], "O265": [-1.61, 2.97, 2.15], "O263": [-2.96, -2.0, 2.2], "O216": [2.43, -1.88, -3.03]}}, "r²SCAN": {"bonds_angstrom": {"Zr255": {"O271": 1.99, "O265": 2.12, "O239": 2.14, "O259": 2.15, "O243": 2.18}, "Zr231": {"O223": 2.05, "O235": 2.1, "O237": 2.14, "O219": 2.18, "O242": 2.2, "O216": 2.26}, "Zr251": {"O237": 2.05, "O259": 2.1, "O236": 2.13, "O241": 2.15, "O263": 2.19, "O267": 2.2}}, "distances_across_the_vacancy_angstrom": {"Zr255–Zr251": {"now": 3.33, "clean": 3.36}, "Zr231–Zr251": {"now": 3.37, "clean": 3.38}, "Zr255–Zr231": {"now": 3.95, "clean": 3.99}}, "largest_move_of_a_host_atom_angstrom": {"within 5 Å": 0.11, "beyond": 0.04}}}, "electrons": {"HSE06": {"oxide_edges_nearest_the_defect_in_the_clean_stack_eV": {"valence": -4.56}, "those_edges_as_the_layer_of_defects_shifts_them_eV": {"valence": -4.56}, "peaks_that_it_adds_in_that_gap": [{"eV": -1.36, "state": "filled", "states_on_the_near_atoms": 1.8, "mostly_on": ["Zr255", "Zr231", "Zr251"]}, {"eV": 0.62, "state": "empty", "states_on_the_near_atoms": 1.2, "mostly_on": ["Zr255", "Zr231", "Zr279"]}], "bader_electrons_gained_by_the_electrode": -0.01, "bader_charges": {"Zr255": 2.24, "Zr231": 2.46, "Zr251": 2.27}, "their_changes_from_the_clean_stack": {"Zr255": -0.48, "Zr231": -0.28, "Zr251": -0.42}, "spin_on_the_near_atoms_muB": 0.02, "shift_of_the_oxide's_bands_eV_by_distance_from_that_interface": {"5 Å": 0.01, "9 Å": 0.0, "12 Å": -0.01, "14 Å": -0.01, "17 Å": -0.01}}, "LAK": {"oxide_edges_nearest_the_defect_in_the_clean_stack_eV": {"valence": -3.9}, "those_edges_as_the_layer_of_defects_shifts_them_eV": {"valence": -3.9}, "peaks_that_it_adds_in_that_gap": [{"eV": -1.22, "state": "filled", "states_on_the_near_atoms": 1.8, "mostly_on": ["Zr255", "Zr231", "Zr251"]}, {"eV": 0.31, "state": "empty", "states_on_the_near_atoms": 1.1, "mostly_on": ["Zr255", "Zr231", "Zr279"]}], "bader_electrons_gained_by_the_electrode": -0.01, "bader_charges": {"Zr255": 2.21, "Zr231": 2.46, "Zr251": 2.24}, "their_changes_from_the_clean_stack": {"Zr255": -0.5, "Zr231": -0.27, "Zr251": -0.44}, "spin_on_the_near_atoms_muB": 0.02, "shift_of_the_oxide's_bands_eV_by_distance_from_that_interface": {"5 Å": 0.01, "9 Å": 0.01, "12 Å": 0.01, "14 Å": 0.01, "17 Å": 0.0}}, "r²SCAN": {"oxide_edges_nearest_the_defect_in_the_clean_stack_eV": {"valence": -3.8, "conduction": 0.36}, "those_edges_as_the_layer_of_defects_shifts_them_eV": {"valence": -3.79, "conduction": 0.36}, "peaks_that_it_adds_in_that_gap": [{"eV": -1.08, "state": "filled", "states_on_the_near_atoms": 1.7, "mostly_on": ["Zr255", "Zr231", "Zr251"]}, {"eV": 0.31, "state": "empty", "states_on_the_near_atoms": 1.1, "mostly_on": ["Zr255", "Zr231", "Zr279"]}], "bader_electrons_gained_by_the_electrode": -0.01, "bader_charges": {"Zr255": 2.2, "Zr231": 2.41, "Zr251": 2.23}, "their_changes_from_the_clean_stack": {"Zr255": -0.47, "Zr231": -0.28, "Zr251": -0.41}, "spin_on_the_near_atoms_muB": 0.02, "shift_of_the_oxide's_bands_eV_by_distance_from_that_interface": {"5 Å": 0.01, "9 Å": 0.01, "12 Å": 0.01, "14 Å": 0.01, "17 Å": 0.0}}}, "run_times": ["search of the defect's forms with the learned potential PET-MAD, 5 runs (287 to 289 atoms): 121 to 435 s each on 16 vCPUs (AMD EPYC, Intel Xeon).", "relaxation with r²SCAN, 7 runs (287 to 288 atoms): 156 to 3,728 s each on 16 vCPUs (AMD EPYC, AMD EPYC 9755, Intel Xeon, Intel Xeon 6975P-C, Intel Xeon Platinum 8488C).", "single point with r²SCAN, 11 runs (287 to 289 atoms): 302 to 1,432 s each on 32 vCPUs (AMD EPYC, AMD EPYC 9755, Intel Xeon).", "relaxation with r²SCAN, 18 runs (288 to 289 atoms): 339 to 1,661 s each on 32 vCPUs (AMD EPYC, Intel Xeon).", "relaxations with a learned potential, and not DFT, 5 runs (287 to 289 atoms): 6 to 14 s each on one shared H100.", "single point with r²SCAN, 2 runs (287 atoms): 2,324 to 2,370 s each on 16 vCPUs (AMD EPYC, Intel Xeon 6975P-C).", "single point with HSE06, 3 runs (288 to 289 atoms): 236 to 314 s each on one H200.", "relaxation with HSE06, 4 runs (287 to 288 atoms): 68 to 172 s each on one H100.", "relaxation with HSE06, 4 runs (287 atoms): 2,509 to 6,757 s each on 60 vCPUs (Intel Xeon).", "single point with HSE06, 4 runs (287 to 289 atoms): 289 to 316 s each on one H100.", "single point with LAK, 4 runs (288 to 289 atoms): 827 to 1,252 s each on 32 vCPUs (AMD EPYC, Intel Xeon).", "single point with LAK, 2 runs (287 atoms): 2,238 to 2,920 s each on 16 vCPUs (AMD EPYC, Intel Xeon 6975P-C).", "survey of an interstitial's places with the learned potential PET-MAD, 2 runs (289 atoms): 95 to 163 s each on 16 vCPUs (AMD EPYC, Intel Xeon).", "single point with PBEsol, 4 runs (288 to 289 atoms): 513 to 1,260 s each on 32 vCPUs (AMD EPYC, Intel Xeon).", "single point with PBEsol (287 atoms): 1,407 s on 16 vCPUs (AMD EPYC)."]}